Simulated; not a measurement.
{"formula": "Bi7O5F11", "space_group": "C2", "property": "relaxed structure and ground state", "method": {"name": "r²SCAN", "program": "VASP 6.6.1", "in_general": "The crystal is relaxed with density functional theory in VASP, a plane-wave PAW code, using r²SCAN, a meta-GGA functional, with spin. DFT starts from a learned potential's guess (PET-MAD or PET-OMat) where that lies near the starting structure, and from the starting structure too where the guess goes far. A few collinear magnetic orders are tried wherever a moment survives, and the relaxation keeps the starting symmetry unless such an order lowers it. All this is at 0 K, for perfectly ordered crystals, without zero-point energy, spin–orbit coupling, a Hubbard U or long-range dispersion forces. VASP gives the energies, forces and stresses, and our own optimiser moves the atoms and the cell, with the stress corrected for the finite cutoff.", "caveats": ["Spin–orbit coupling, which is left out, may narrow this gap. In our tests on 266 insulators with bismuth, pooled over methods from PBE and r²SCAN to hybrids and G₀W₀, it took 0.45 eV off the gap in the median, and up to 1.7."]}, "values": {"volume_Å3_per_atom": 14.9, "density_g_per_cm3": 8.49, "formation_energy_eV_per_atom": -2.202, "cohesive_energy_eV_per_atom": 3.9, "band_gap_eV": 4.51, "least_direct_gap_eV": 4.53, "magnetic_order": "none"}, "structure": {"cell": {"a": 13.541, "b": 5.539, "c": 9.184, "beta": 95.7}, "sites": [["Bi", "2a", 0, 0, 0], ["Bi", "4c", 0.0693, 0.6079, 0.7115], ["Bi", "4c", 0.1253, 0.0238, 0.4206], ["Bi", "4c", 0.193, 0.5948, 0.139], ["O", "2b", 0, 0.81, 0.5], ["O", "4c", 0.0576, 0.8232, 0.2256], ["O", "4c", 0.1071, 0.7292, 0.9496], ["F", "2b", 0, 0.304, 0.5], ["F", "4c", 0.0581, 0.3322, 0.2175], ["F", "4c", 0.1418, 0.973, 0.6915], ["F", "4c", 0.1786, 0.2432, 0.9814], ["F", "4c", 0.1895, 0.6585, 0.4649], ["F", "4c", 0.2444, 0.9672, 0.2422]], "relaxed_in": "r²SCAN", "starting_structure": "a measured one from the Crystallography Open Database", "before_relaxation": {"space_group": "C2", "cell": {"a": 13.524, "b": 5.529, "c": 9.189, "beta": 96.17}, "sites": [["Bi", "2a", 0, 0, 0], ["Bi", "4c", 0.0689, 0.6034, 0.7129], ["Bi", "4c", 0.1258, 0.0182, 0.4208], ["Bi", "4c", 0.1939, 0.5904, 0.1396], ["O", "2b", 0, 0.7394, 0.5], ["O", "4c", 0.076, 0.8084, 0.23], ["O", "4c", 0.101, 0.7234, 0.958], ["F", "2b", 0, 0.3204, 0.5], ["F", "4c", 0.053, 0.3134, 0.215], ["F", "4c", 0.141, 0.9934, 0.703], ["F", "4c", 0.181, 0.2354, 0.983], ["F", "4c", 0.195, 0.6744, 0.446], ["F", "4c", 0.245, 0.9864, 0.233]]}}, "measured": ["Measured at 293 K: a = 13.524 Å, b = 5.529 Å, c = 9.189 Å and β = 96.17° (European Journal of Solid State and Inorganic Chemistry 31, 943, 1994; COD 6000685). The relaxed volume is 0.3% larger. In the measured cell, the relaxed fractional coordinates put the farthest atom 0.37 Å from its measured place. One F atom's nearest neighbours in the measured crystal include O at 2.32 Å, and in the relaxed one those two lie 2.80 Å apart."], "notes_on_the_results": {"notes": ["Relaxed Bi₇O₅F₁₁: space group C2, 23 atoms in the primitive cell, 14.90 Å³ per atom, 8.49 g/cm³", "Neighbours: Bi1 has 4 O (2 at 2.17 and 2 at 2.35 Å) and 4 F (2 at 2.77 and 2 at 2.79 Å). Bi2 has 3 O (1 at 2.22, 1 at 2.30 and 1 at 2.36 Å) and 5 F at 2.26 to 2.93 Å [1 more F at 3.42 Å]. Bi3 has 6 F at 2.22 to 2.73 Å and 2 O at 2.23 and 2.25 Å. Bi4 has 2 O at 2.13 and 2.43 Å and 5 F at 2.30 to 2.68 Å [1 more F at 3.02 Å]. O1 and O2 have 4 Bi at 2.22 to 2.43 Å. O3 has 3 Bi (1 at 2.13, 1 at 2.17 and 1 at 2.30 Å). F1 and F2 have 4 Bi at 2.44 to 2.77 Å. F3 and F6 have 3 Bi at 2.26 to 2.68 Å. F4 has 3 Bi (1 at 2.30, 1 at 2.42 and 1 at 2.79 Å, the nearest two 124° apart). F5 has 4 Bi (1 at 2.22 and 3 at 2.73 to 3.02 Å). The shortest Bi–Bi distance is 3.58 Å.", "DFT ends in this structure both from the starting structure and from a learned potential's guess.", "Formation energy: −2.202 eV per atom, from rhombohedral Bi (space group R-3m), O₂ molecules and F₂ molecules.", "Magnetism: no moments survive from a start with parallel spins.", "Band gap (r²SCAN): 4.51 eV, indirect, from a point near k = (0, 0.35, 0.5) to the zone-boundary point k = (1, 0, 0). The least direct gap is 4.53 eV, at the zone-boundary point k = (1, 0, 0). Spin–orbit coupling, which is left out, may narrow this gap. In our tests on 266 insulators with bismuth, pooled over methods from PBE and r²SCAN to hybrids and G₀W₀, it took 0.45 eV off the gap in the median, and up to 1.7. Here k is in the reciprocal axes of the conventional cell."]}, "run_times": {"this_calculation": ["The learned potential PET-MAD, first guess at the structure, which DFT may not use (23 atoms): 12 s on 4 vCPUs (AMD EPYC).", "VASP, r²SCAN single point, 2 runs (23 atoms, 16 k-points, spin-polarised, light settings): 9.8 to 11 min each on 4 vCPUs (Intel Xeon).", "VASP, r²SCAN single point (23 atoms, 72 k-points): 6.4 min on 16 vCPUs (AMD EPYC).", "The learned potential PET-OMat, finite-difference Hessian to precondition DFT's relaxation, 2 runs (23 atoms): 13 to 14 s each on 4 vCPUs (AMD EPYC).", "VASP, r²SCAN relaxation, 2 runs (23 atoms): 6.0 min (16 k-points, 3 steps) and 22 min (12 k-points, 10 steps) on 16 vCPUs (AMD EPYC).", "VASP, r²SCAN single point with band energies (23 atoms, 30 k-points, bands at 128 k-points): 18 min on 16 vCPUs (AMD EPYC).", "Together these used 16 vCPU-hours."]}}